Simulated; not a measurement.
{"formula": "Rh2VSn", "space_group": "I4/mmm", "property": "relaxed structure and ground state", "method": {"name": "PBEsol", "program": "VASP 6.6.1", "in_general": "The crystal is relaxed with density functional theory in VASP, a plane-wave PAW code, using PBEsol, a GGA functional, with spin. DFT starts from a learned potential's guess (PET-MAD or PET-OMat) where that lies near the starting structure, and from the starting structure too where the guess goes far. A few collinear magnetic orders are tried wherever a moment survives, and the relaxation keeps the starting symmetry unless such an order lowers it. All this is at 0 K, for perfectly ordered crystals, without zero-point energy, spin–orbit coupling, a Hubbard U or long-range dispersion forces. VASP gives the energies, forces and stresses, and our own optimiser moves the atoms and the cell, with the stress corrected for the finite cutoff."}, "values": {"volume_Å3_per_atom": 14.8, "density_g_per_cm3": 10.53, "formation_energy_eV_per_atom": -0.424, "band_gap_eV": 0.0, "magnetic_order": "ferromagnetic", "net_spin_moment_μB_per_formula_unit": 1.17, "largest_atomic_spin_moment_μB": 1.02}, "structure": {"cell": {"a": 4.019, "c": 7.332}, "sites": [["Rh", "4d", 0, 0.5, 0.25], ["V", "2a", 0, 0, 0], ["Sn", "2b", 0, 0, 0.5]], "relaxed_in": "PBEsol", "starting_structure": "a measured one from the Crystallography Open Database", "before_relaxation": {"space_group": "I4/mmm", "cell": {"a": 4.062, "c": 7.291}, "sites": [["Rh", "4d", 0, 0.5, 0.25], ["V", "2a", 0, 0, 0], ["Sn", "2b", 0, 0, 0.5]]}}, "measured": ["Measured at an unlisted temperature: a = 4.062 Å and c = 7.291 Å (Suits, Solid State Communications 18, 423, 1976; COD 1522974). The relaxed volume is 1.6% smaller."], "notes_on_the_results": {"notes": ["Relaxed Rh₂VSn: space group I4/mmm, 4 atoms in the primitive cell, 14.80 Å³ per atom, 10.53 g/cm³", "Neighbours: Rh has 4 V at 2.72 Å, 4 Sn at 2.72 Å and 4 Rh at 2.84 Å [cuboctahedron]. V has 8 Rh at 2.72 Å and 4 Sn at 2.84 Å [cuboctahedron]. Sn has 8 Rh at 2.72 Å and 4 V at 2.84 Å [cuboctahedron].", "Formation energy: −0.424 eV per atom, from fcc Rh (space group Fm-3m), bcc V (space group Im-3m) and white Sn (space group I4_1/amd; PBEsol puts this form 30 meV per atom lower than grey Sn).", "Magnetism: ferromagnetic, with a net moment of 1.17 μB per formula unit (μ₀M = 0.230 T). The moments within atomic spheres, whose radii are about 0.4 of each atom's shortest bond and so grow with it, are V 1.02 μB.", "This is the lowest state found from seven collinear starts. On the structure relaxed from parallel spins, rougher runs with fewer k-points give the states these energies in meV per V, by the share of V–V pairs that are opposed: parallel, 0; half at 4.01 Å, half at 4.64 Å and 5/9 at 7.33 Å, +9.3; none at 4.01 Å, all at 4.64 Å and 8/9 at 7.33 Å, +10.2; half at 4.01 Å, 1/4 at 4.64 Å and 2/3 at 7.33 Å, +22; all at 4.01 Å, half at 4.64 Å and 5/9 at 7.33 Å, +25. With each relaxed and with the full k-points, the best other state lies 8.2 meV per V higher. The list leaves out further states, from +29 up.", "Band gap (PBEsol): none, so it is a metal. The density of states at the Fermi level, averaged over about 0.1 eV, is 0.93 per eV per atom. Its spin polarisation is 76%, in favour of the majority spin."]}, "run_times": {"this_calculation": ["VASP, PBEsol single point, 8 runs: from 11 s (4 atoms, 432 k-points, light settings) to 12 min (8 atoms, 980 k-points, spin-polarised) on 16 vCPUs (Intel Xeon), summing to 19 min.", "VASP, PBEsol single point, 2 runs (16 atoms, 128 k-points, spin-polarised, light settings): 3.5 to 6.1 min each on 32 vCPUs (AMD EPYC).", "The learned potential PET-OMat, finite-difference Hessian to precondition DFT's relaxation, 4 runs: from 7 s to 13 s (both of those: 4 atoms) on 4 vCPUs (AMD EPYC), summing to 42 s.", "VASP, PBEsol relaxation, 4 runs (spin-polarised, 3 steps): from 1.7 min (4 atoms, 400 k-points) to 44 min (8 atoms, 980 k-points) on 16 vCPUs, summing to 53 min.", "VASP, PBEsol single point with band energies (4 atoms, 1,960 k-points, bands at 199 k-points, spin-polarised): 2.5 min on 16 vCPUs (AMD EPYC).", "Together these used 25 vCPU-hours."]}}